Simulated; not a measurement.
{"formula": "Ba2Zn2Bi2O", "space_group": "P6_3/mmc", "property": "surface energy and work function", "of": {"face": "(1 0 -1 0)", "termination": "half a plane of Ba, with Zn2Bi2O at 1.35 Å beneath it as cut"}, "method": {"name": "r²SCAN+rVV10 on a slab", "program": "dft", "known_error": "In our r²SCAN tests, work functions were 0.2 eV too low on average and up to 0.7 (37 faces of 16 crystals), and five elements' mean surface energies within 21% of measurement; compounds' are untested."}, "notes": ["The surface stress is rough: in our test on one face of a metal, it went from 0.8 to 1.9 N/m with the mesh and the thickness.", "The cut leaves half of one plane on each side, and a face that ends in a whole plane can have very different values.", "The cut breaks 10.6 Ba–Bi (3.53 to 3.88 Å), 8.5 Ba–Zn (3.35 Å), 4.2 Ba–O (2.69 Å) and 4.2 Zn–Bi (2.81 Å) bonds per nm², besides 6.3 Ba–Zn (4.09 Å) contacts, for the two new faces together.", "The slab is bare and stoichiometric. A learned potential (PET-OMat) chose its cut and starting positions, from which r²SCAN+rVV10 relaxed it. A reconstruction may have been missed, and no other thickness was tried.", "The values leave out spin–orbit coupling.", "The remaining notes are on the crystal's structure and ground state.", "Without spin–orbit coupling, the gap in r²SCAN+rVV10 of a compound of Pb, Bi or Po can be far wider than the real one, as it is in PbTe and Bi₂Te₃."], "caution": "Some of these results are doubtful; see the notes after them.", "structure": {"cell": {"a": 4.666, "c": 20.284}, "sites": [["Ba", "2a", 0, 0, 0], ["Ba", "2b", 0, 0, 0.25], ["Zn", "4f", "1/3", "2/3", 0.1515], ["Bi", "4f", "1/3", "2/3", 0.6126], ["O", "2c", "1/3", "2/3", 0.25]], "relaxed_in": "r²SCAN+rVV10", "starting_structure": "a guess, made by putting other elements into another crystal's structure, and relaxing or resizing it with learned potentials", "slab": {"atoms": 42, "thickness_A": 12.1, "surface_cell": {"a": 4.67, "b": 20.28, "gamma": 90.0}}}, "values": {"surface_energy_J_per_m2": 0.98, "work_function_eV": null, "tensile_surface_stress_averaged_over_directions_N_per_m": -0.3, "outer_atoms_move_out_from_slab_middle_A": {"Ba": {"least": -0.37, "greatest": -0.2}}}, "ground_state": {"method": "r²SCAN+rVV10", "program": "dft", "energy_above_hull_meV_per_atom": 0, "magnetic_order": "none"}, "notes_on_the_results": {"notes": ["The crystal has next to no gap, but the slab has one of 0.29 eV, and its Fermi level is taken at the middle of that. So its levels are unreliable, and aren't given as values.", "Another cut of this face gives 1.0 J/m²."]}, "run_times": {"this_property": ["The learned potential PET-OMat, first guess at the structure, which DFT may not use (14 atoms): 7 s on 4 vCPUs (AMD EPYC).", "The learned potential PET-OMat, screening and relaxations of candidate slabs, 3 runs (at most 112 atoms): from 44 s (1 face) to 3.6 min (15 faces) on 16 vCPUs, summing to 7.0 min.", "r²SCAN+rVV10 relaxation in a fixed cell, 5 runs (cell with vacuum): from 30 s (14 atoms, 64 k-points, 6 steps) to 6.8 min (84 atoms, 8 k-points, 8 steps) on 16 vCPUs (Intel Xeon), summing to 19 min.", "r²SCAN+rVV10 single point, 8 runs: from 14 s (14 atoms, 576 k-points) to 7.8 min (84 atoms, 18 k-points, cell with vacuum) on 16 vCPUs (Intel Xeon), summing to 20 min.", "r²SCAN+rVV10 single point with band energies, 2 runs (cell with vacuum): 3.8 min (42 atoms, 36 k-points, bands at 13 k-points) and 8.0 min (84 atoms, 18 k-points, bands at 10 k-points) on 16 vCPUs (Intel Xeon).", "Together these used 15 vCPU-hours.", "These runs were for 5 cuts of its faces together."]}}